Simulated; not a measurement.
{"formula": "V4Fe5Al", "space_group": "P4/mmm", "property": "plasma frequency and Fermi velocity", "method": {"name": "r²SCAN", "program": "The DFT code and BoltzTraP2 26.3.1", "known_error": "In our tests on 28 metals, its plasma frequencies missed the measured ones by 13% in the median and were mostly too high, most of all in the magnets Fe and FeSn, at 1.7 and 2.6 times the measured."}, "notes": ["BoltzTraP2 interpolated the bands from 1575 irreducible k-points. The sums over the Fermi surface are at 300 K, without spin–orbit coupling. The plasma frequency is Drude's, unscreened. All electrons are taken to have one mean free path λ, which isn't calculated. Correlations that make electrons heavier are left out.", "These are the figures of the magnetic order that is given, and can change much with that order.", "The remaining notes are on the crystal's structure and ground state.", "r²SCAN puts the magnetic metals Cr, Fe and Co too low in energy beside many of their compounds, so one that has been made can seem unstable, most of all where that element is among its competing phases.", "r²SCAN can give a metal moments that are too large, or that the real one lacks, and can choose the wrong order."], "structure": {"cell": {"a": 2.911, "c": 14.496}, "sites": [["V", "2g", 0, 0, 0.1021], ["V", "2g", 0, 0, 0.3059], ["Fe", "1c", 0.5, 0.5, 0], ["Fe", "2h", 0.5, 0.5, 0.2029], ["Fe", "2h", 0.5, 0.5, 0.3966], ["Al", "1b", 0, 0, 0.5]], "relaxed_in": "r²SCAN", "starting_structure": "a calculated one from the Alexandria database"}, "values": {"plasma_frequency_eV": 3.14, "rms_fermi_velocity_1e5_m_per_s": 2.82, "resistivity_times_mean_free_path_1e-16_ohm_m2": 16.2, "lowest_plasma_frequency_eV": 0.38, "highest_plasma_frequency_eV": 3.84, "resistivity_times_mean_free_path_along_best_axis_1e-16_ohm_m2": 10.9, "resistivity_times_mean_free_path_along_worst_axis_1e-16_ohm_m2": 681}, "ground_state": {"method": "r²SCAN", "program": "dft", "energy_above_hull_meV_per_atom": 77, "magnetic_order": "antiferromagnetic"}, "notes_on_the_results": {"notes": ["The plasma frequency is 3.84 eV in the ab plane and 0.38 along c, with a root mean square of 3.14. On their own k-mesh, these sums have 0.58 states per eV and atom at the Fermi level.", "The resistivity times λ is 10.9 × 10⁻¹⁶ Ω m² in the ab plane and 681 along c, with a harmonic mean of 16.2."]}, "run_times": {"this_property": ["r²SCAN single point with band energies, 18 runs (20 atoms, 392 k-points, spin-polarised): from 42 s (bands at 49 k-points) to 84 s (bands at 315 k-points) on 16 vCPUs (AMD EPYC), summing to 19 min.", "BoltzTraP2, band interpolation and Boltzmann transport, 5 runs (20 atoms): from 6 s (26 bands, 49 irreducible k-points) to 47 s (28 bands, 1,575 irreducible k-points) on 4 vCPUs (Intel Xeon), summing to 79 s.", "Together these used 5.2 vCPU-hours."]}}